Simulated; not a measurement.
{"series": "Reduction of W(V) with 2 × L, at a net charge of −1, to W(IV), with no proton", "what_changes": "the ligand L", "about": "These values are gathered from the members' own records, and the series may have further members that aren't given here. A pair of members is compared in the methods that have both. The methods disagree on it if two put it in opposite orders, each by more than any stated margin, and it's otherwise too close to tell if one is within that margin. Signs are counted likewise. A percentage is null where the mean size is within the margin. Agreement between methods doesn't show that they're right.", "quantities": [{"quantity": "standard potential against the hydrogen electrode, in V, with 12 outer waters", "methods_and_checks": ["Single points in def2-TZVPD and SMD water, with any CCSD(T) in a local approximation (DLPNO) and near its basis limit, on B3LYP-D4's structures and vibrations of the lowest forms that a learned potential proposed, at 25 °C. Any CCSD(T) has ωB97M-V's outer waters. All methods share their arrangements, which scatter by about 6 kJ/mol a solute, so small differences between members may be chance. Against 76 potentials that were measured, or follow from measured constants, ωB97M-V's values with 12 outer waters were 0.20 V off on average (34% of their mean size), with a mean error of +0.12. The other methods' average misses were: PBE0-D3(BJ) 0.19, r²SCAN-D4 0.31, CCSD(T) 0.08 (on 12). Between like-charged cases that differ only in the ion or the ligand, the 104 changes were off by 35% of their measured mean size, and 96% of the 83 of 0.2 V or more had the right sign. Within one oxidation state, the 46 changes were off by 14% of their measured mean size, and 100% of the 35 of 0.2 V or more had the right sign. The check of ωB97M-V, whose marks were 0.3 V, 50% and 85%, was passed."], "members": [{"member": "chloride", "note": "[WOCl₂(OH)₂(H₂O)]⁻ + e⁻ ⇌ [WCl₂(OH)₄]²⁻.", "ωB97M-V": -0.77, "PBE0-D3(BJ)": -0.84, "r²SCAN-D4": -1.03}, {"member": "fluoride", "note": "[WOF₂(OH)₂]⁻ + H₂O + e⁻ ⇌ [WF₂(OH)₄]²⁻.", "ωB97M-V": -1.13, "PBE0-D3(BJ)": -1.25, "r²SCAN-D4": -1.38}], "agreement": {"margin": 0.05, "all methods": {"on_each_member's_sign": {"agree": 2, "disagree": 0}, "on_each_pair's_order": {"agree": 1, "disagree": 0}}, "PBE0-D3(BJ) against ωB97M-V": {"on_each_member's_sign": {"agree": 2, "disagree": 0}, "on_each_pair's_order": {"agree": 1, "disagree": 0}, "mean_difference": -0.095, "mean_absolute_difference_as_percent_of_the_mean_size": 10.0, "mean_absolute_difference_in_changes_between_members_as_percent_of_their_mean_size": 13.9}, "r²SCAN-D4 against ωB97M-V": {"on_each_member's_sign": {"agree": 2, "disagree": 0}, "on_each_pair's_order": {"agree": 1, "disagree": 0}, "mean_difference": -0.255, "mean_absolute_difference_as_percent_of_the_mean_size": 26.8, "mean_absolute_difference_in_changes_between_members_as_percent_of_their_mean_size": 2.8}}}, {"quantity": "standard potential against the hydrogen electrode, in V, with no outer waters", "methods_and_checks": ["Single points in def2-TZVPD and SMD water, with any CCSD(T) in a local approximation (DLPNO) and near its basis limit, on B3LYP-D4's structures and vibrations of the lowest forms that a learned potential proposed, at 25 °C. Each species' form was chosen by ωB97M-V, allowing for outer waters, and so needn't be its lowest without them, or in another method. Against 76 potentials that were measured, or follow from measured constants, ωB97M-V's values with no outer waters were 0.47 V off on average (83% of their mean size), with a mean error of +0.43. The other methods' average misses were: PBE0-D3(BJ) 0.36, r²SCAN-D4 0.27, LC-ωPBE-D3(BJ) 0.44, CCSD(T) 0.29 (on 12). Between like-charged cases that differ only in the ion or the ligand, the 104 changes were off by 29% of their measured mean size, and 99% of the 83 of 0.2 V or more had the right sign. Within one oxidation state, the 46 changes were off by 18% of their measured mean size, and 100% of the 35 of 0.2 V or more had the right sign. The check of ωB97M-V, whose marks were 0.3 V, 50% and 85%, was missed."], "members": [{"member": "chloride", "note": "[WOCl₂(OH)₂(H₂O)]⁻ + e⁻ ⇌ [WCl₂(OH)₄]²⁻.", "ωB97M-V": -1.1, "PBE0-D3(BJ)": -1.36, "r²SCAN-D4": -1.51, "LC-ωPBE-D3(BJ)": -1.21}, {"member": "fluoride", "note": "[WOF₂(OH)₂]⁻ + H₂O + e⁻ ⇌ [WF₂(OH)₄]²⁻.", "ωB97M-V": -1.56, "PBE0-D3(BJ)": -1.87, "r²SCAN-D4": -1.97, "LC-ωPBE-D3(BJ)": -1.68}], "agreement": {"margin": 0.05, "all methods": {"on_each_member's_sign": {"agree": 2, "disagree": 0}, "on_each_pair's_order": {"agree": 1, "disagree": 0}}, "PBE0-D3(BJ) against ωB97M-V": {"on_each_member's_sign": {"agree": 2, "disagree": 0}, "on_each_pair's_order": {"agree": 1, "disagree": 0}, "mean_difference": -0.285, "mean_absolute_difference_as_percent_of_the_mean_size": 21.4, "mean_absolute_difference_in_changes_between_members_as_percent_of_their_mean_size": 10.9}, "r²SCAN-D4 against ωB97M-V": {"on_each_member's_sign": {"agree": 2, "disagree": 0}, "on_each_pair's_order": {"agree": 1, "disagree": 0}, "mean_difference": -0.41, "mean_absolute_difference_as_percent_of_the_mean_size": 30.8, "mean_absolute_difference_in_changes_between_members_as_percent_of_their_mean_size": 0.0}, "LC-ωPBE-D3(BJ) against ωB97M-V": {"on_each_member's_sign": {"agree": 2, "disagree": 0}, "on_each_pair's_order": {"agree": 1, "disagree": 0}, "mean_difference": -0.115, "mean_absolute_difference_as_percent_of_the_mean_size": 8.6, "mean_absolute_difference_in_changes_between_members_as_percent_of_their_mean_size": 2.2}}}]}